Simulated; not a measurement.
{"property": "capture of carriers at a defect's level", "host": "silicon", "formula": "Si", "space_group": "Fd-3m", "defect": "Zn on a site of Si next to an interstitial Li", "symbol": "Zn_Si–Li_i", "level": "(0/-1)", "series": ["Capture at the levels of Zn_Si–Li_i in silicon", "Capture at the (0/-1) level of Zn_Si in silicon, alone and with a neighbouring defect", "Capture at the (0/-1) level of Li_i in silicon, alone and with a neighbouring defect"], "method": "Every value is calculated by DFT, and not measured, in our plane-wave PAW DFT code. Each is under its method's name: the screened hybrid HSE06; DD-r²SCAN, which is r²SCAN with a share of 1/ε∞ = 0.089 of unscreened exact exchange; the middle-range hybrid HISS; or plain r²SCAN, whose gap is too narrow. The cell has 216 sites, on r²SCAN's lattice, with a shifted 2×2×2 k-mesh and smooth cutoffs centred on 300 eV (HSE06 and HISS) and 360 eV (DD-r²SCAN and r²SCAN). Each charge's start came from a search of many sites, shapes and spins in r²SCAN and HSE06, on an earlier build. HSE06 relaxed those starts. To find two states that a downhill path joins, one charge's structure is then given the other charge and relaxed. Each method relaxed both states at those spins, and followed each along the line through the minima, with closed shells kept unpolarised. Lower electronic states were searched for at both minima's structures, and not at the other points. The points take a looser SCF tolerance than the default, which moved a test's energy by under 0.2 meV. Where the carrier leaves its orbital on the defect, the difference of the two curves is extended as a straight line. Levels have Kumagai and Oba's correction (Phys. Rev. B 89, 195205), and count from that method's own band edges. Cross-sections follow Alkauskas, Yan and Van de Walle (Phys. Rev. B 90, 075202), on each method's anharmonic curves. All take HSE06's electron–phonon coupling with the bands within 26 meV of the edge, uncorrected for the cell's charge, and a point charge's Sommerfeld factor at HSE06's harmonic mean mass. That analysis is by our own code. There is no spin–orbit coupling, dispersion term, vibrational entropy or narrowing of the gap by vibrations.", "lab_check": {"result": "This kind missed most of the marks that were set before it was compared with measurements. Only its levels passed. The figures are HSE06's, mostly for Si, Ge and GaN, and no gate oxide or silicon nitride was checked.", "levels": "Passed in HSE06 and DD-r²SCAN, and missed in the other two. 55 of 57 were found, and missed by 0.13 eV on average (10% of the gap), and by up to 0.67. DD-r²SCAN's missed by 0.13, HISS's by 0.18 and r²SCAN's by 0.28. Differences within a host missed by 0.14 eV, which is 90% of their mean size, though those over 0.2 eV had the right sign in 93% of pairs. The only three in oxides (Ga₂O₃ and ZnO) were all about 0.4 eV too shallow (34 to 71% of their depth). HSE06's gaps of GaN and AlN are 8% too narrow, and the other hybrids' 5 to 16% too wide. Oxides' gaps may be further off.", "relaxation_energies": "Missed. 20 were too large by 0.17 eV on average (53% of the measured mean), as an offset and not a factor, and the other hybrids' were larger still. In GaN about 0.07 eV of that comes from how the measured ones are defined. Changes within a host were good to 28%, and those over 0.1 eV had the right sign in 96% of pairs. Ten phonon energies were 37% too low, largely as they leave out the ions beyond the cell.", "light": "Missed. All 16 energies were too low, by 0.45 eV on average (17%; DD-r²SCAN's missed by 12% and HISS's by 11%) and by up to 1.3 in ZnO, though changes over 0.2 eV within a host all had the right sign. Ten widths in GaN were within 11% on average, but their order was unreliable.", "cross_sections": "Missed badly. 30 of 44 got a value. The 16 that release under three times their relaxation energy were off by a median factor of 10, and by up to 10⁵. The other 14 were off by a median factor of about 6,000, and by up to 10¹⁰ or more, nearly all too low, as were all 7 at attractive centres.", "barriers": "Missed. The cross-sections' own had a value for only 11, which missed by 0.02 eV on average, or as much as their size. Of the 16 classical barriers on the curves, 8 were under 0.1 eV, and the rest were 0.12 to 2.3 eV. So a high barrier or a small cross-section here doesn't show that the real capture is slow."}, "known_error": "A random sample, of 69 levels of 25 defects, was repeated in HSE06 in a cell about twice as large, at one k-point. In gaps over 2 eV the levels moved by 0.3% of the gap on average, the relaxation energies by 1.5% of their mean and the barriers by 5% of theirs. In narrower gaps those were 1.3%, 7% and 27%, the last mostly in a few cases. Cross-sections typically moved under twofold, but at worst by over 10⁵ (in Ge). By the later, fuller set of those repeats, about one in nine distances between the minima, and one in seven Huang–Rhys factors, moved by 10% or more. Searching 26 crossings in all coordinates changed their barriers by about 20% of their mean, and lowered 5 by over 0.1 eV. In a small cell, VASP's HSE06 repeated 172 sums of the two relaxation energies to 0.3% of their mean in the wider gaps, and to 0.5% in the narrower. In one more it ended in another electronic state, and was 55% higher. A barrier that rests on an extended curve is rough. Searching 61 defects again, with three times the random moves, found a lower state at 7 of their 183 stable charges (4%).", "definitions": "Q is the mass-weighted distance along the straight line from the higher charge's minimum (x = 0) to the lower's (x = 1). A charge's relaxation energy is its energy at the other's structure above its own minimum. Its phonon energy is from the cell's curvature along Q about that minimum, and its Huang–Rhys factor counts the phonons in its relaxation. A barrier on the curves is the least classical energy at which the two states meet, with the carrier at its band's edge. Tunnelling or a crossing off the line can make a real activation energy far lower, and a repulsive centre's field adds to it. Marcus's is (released − λ)²/4λ, for the mean relaxation energy λ, where the two are within twofold. A capture is inverted if it releases more than the final charge's relaxation energy. Light's energies are vertical ones, between the level and that band's edge. They're given where they lie in the gap and both charges keep the carrier on the defect, and don't show that it glows. A width is at half height, for a Gaussian. It takes one vibration along the line for all those in the cell, and so is narrower than they would give wherever soft and stiff ones both take part. A cross-section is for direct capture by many phonons alone, into one final structure, and is the coefficient over √(3kT/m), with the density-of-states mass. It leaves out capture through excited or hydrogen-like states, other vibrations, Auger capture and light, so a real one can be far larger. The carrier is taken to be in its band, though many oxides trap holes by themselves. A host's atom between the sites, with an empty site beside it, has sometimes just swung aside by about 1 Å, with its bonds whole. A small v is a vacancy.", "notes_with_values_in_HSE06_unless_they_name_another_method": ["Some of these results are doubtful; see the notes after them."], "band_gap_eV": {"HSE06": 1.14, "DD-r²SCAN": 1.15, "HISS": 1.42, "r²SCAN": 0.77}, "level_above_valence_band_eV": {"HSE06": 0.24, "DD-r²SCAN": 0.24, "HISS": 0.38}, "distance_between_the_minima_u½Å": {"HSE06": 1.31, "DD-r²SCAN": 1.16, "HISS": 1.52}, "longest_move_of_an_atom_Å": {"HSE06": 0.09, "DD-r²SCAN": 0.08, "HISS": 0.13}, "states": [{"charge": 0, "net_spin_μB": 1, "structure_in_HSE06": "One Li lies between the sites, with 1 Zn at 2.39 Å and 9 Si at 2.50 to 2.83 Å. One Zn lies on a 4-fold site of Si, with 4 Si at 2.31 to 2.57 Å and 1 Li at 2.39 Å. Those two atoms are 2.39 Å apart.", "relaxation_is_a_rough_one_from_an_extended_curve_in": "HSE06 and DD-r²SCAN", "relaxation_energy_eV": {"HSE06": 0.11, "DD-r²SCAN": 0.06, "HISS": 0.15}, "phonon_energy_meV": {"HSE06": 23, "DD-r²SCAN": 22, "HISS": 23}, "Huang_Rhys_factor": {"HSE06": 4.8, "DD-r²SCAN": 2.7, "HISS": 6.3}}, {"charge": -1, "net_spin_μB": 0, "structure_in_HSE06": "One Li lies between the sites, with 1 Zn at 2.33 Å and 9 Si at 2.51 to 2.82 Å. One Zn lies on a 4-fold site of Si, with 4 Si at 2.31 to 2.41 Å and 1 Li at 2.33 Å. Those two atoms are 2.33 Å apart.", "relaxation_energy_eV": {"HSE06": 0.14, "DD-r²SCAN": 0.12, "HISS": 0.21}, "phonon_energy_meV": {"HSE06": 28, "DD-r²SCAN": 28, "HISS": 30}, "Huang_Rhys_factor": {"HSE06": 5.2, "DD-r²SCAN": 4.2, "HISS": 7.1}}], "electron_capture": {"reaction": "Zn_Si–Li_i(0) + e⁻ → Zn_Si–Li_i(-1)", "centre": "neutral", "energy_released_eV": {"HSE06": 0.9, "DD-r²SCAN": 0.91, "HISS": 1.04}, "barrier_rests_on_an_extended_curve_in": "HSE06, DD-r²SCAN and HISS", "barrier_on_the_curves_eV": {"HSE06": 0.78, "DD-r²SCAN": 0.92, "HISS": 0.73}, "Marcus's_barrier_eV": {"HSE06": 1.19, "DD-r²SCAN": 1.95, "HISS": 1.04}, "emitted_light_eV": {"HSE06": 0.76, "DD-r²SCAN": 0.8, "HISS": 0.83}, "its_width_at_0_K_eV": {"HSE06": 0.15, "DD-r²SCAN": 0.14, "HISS": 0.18}, "absorbed_light_that_frees_the_carrier_eV": {"HISS": 1.19}, "doubts_on_the_cross_section": "In HSE06 the capture releases over three times its relaxation energy, where one vibration gives far too little, and other routes usually take over.", "direct_multiphonon_cross_section_at_300_K_cm²": {"HSE06": 1.2e-24, "DD-r²SCAN": "under 1e-24", "HISS": 2.7e-24}, "in_HSE06": {"coupling_eV_per_u½Å": 0.0057, "coupling_taken_at": "Zn_Si–Li_i(0)", "Sommerfeld_factor_at_300_K": 1.0, "coefficient_at_300_K_cm³_per_s": 2.5e-17, "cross_section_cm²": {"150 K": "under 1e-24", "450 K": 1.3e-22}}}, "hole_capture": {"reaction": "Zn_Si–Li_i(-1) + h⁺ → Zn_Si–Li_i(0)", "centre": "attractive", "energy_released_eV": {"HSE06": 0.24, "DD-r²SCAN": 0.24, "HISS": 0.38}, "barrier_rests_on_an_extended_curve_in": "HSE06, DD-r²SCAN and HISS", "barrier_on_the_curves_eV": {"HSE06": "0.0 to 0.2, by where the extension begins", "DD-r²SCAN": "0.1 to 0.3, by where the extension begins", "HISS": 0.1}, "Marcus's_barrier_eV": {"HSE06": 0.03, "DD-r²SCAN": 0.06, "HISS": 0.05}, "emitted_light_eV": {"HISS": 0.23}, "absorbed_light_that_frees_the_carrier_eV": {"HSE06": 0.38, "DD-r²SCAN": 0.35, "HISS": 0.59}, "doubts_on_the_cross_section": "An attractive centre often captures much faster through its hydrogen-like states.", "direct_multiphonon_cross_section_at_300_K_cm²": {"HISS": 6.3e-14}, "in_HSE06": {"coupling_eV_per_u½Å": 0.053, "coupling_taken_at": "Zn_Si–Li_i(0)", "Sommerfeld_factor_at_300_K": 6.9}}, "agreement_between_methods": {"the_level_lies": {"in the gap's lower half": "HSE06, DD-r²SCAN and HISS"}, "the_electron's_capture_is": {"inverted": "HSE06, DD-r²SCAN and HISS"}, "the_hole's_capture_is": {"inverted": "HSE06, DD-r²SCAN and HISS"}, "range_of_λ_among_the_hybrids_as_percent_of_its_mean": 70}, "atoms_in_HSE06": {"orbital_that_takes_the_carrier": "By Löwdin's projections at x = 0.5 and one k-point, which can make like atoms differ, it has 29% on Si7 (mostly p), 5% on Si3 (mostly p) and 5% on Si2 (mostly p), and 19% on the half of the atoms that is furthest from the defect.", "bonds_and_near_distances_that_change_most_Å_from_0_to_-1": ["Si7–Zn1 2.569 → 2.412", "Si7–Li1 2.716 → 2.633", "Li1–Zn1 2.388 → 2.334", "Si8–Li1 2.779 → 2.820", "Si12–Si14 2.370 → 2.347", "Si13–Si11 2.370 → 2.347"], "columns": "atom | place at x = 0, in Å from the defect's middle | move to x = 1, in Å | moments at x = 0 and 1, in μB", "nearest_atoms": ["Zn1 | -0.70 0.70 -0.67 | 0.05 -0.05 -0.07 | 0.11 0.00", "Li1 | 0.70 -0.70 0.67 | -0.01 0.01 -0.05 | 0.01 0.00", "Si1 | -1.98 1.98 -2.10 | -0.01 0.01 0.04 | 0.02 0.00", "Si2 | 0.85 1.94 0.71 | -0.06 0.00 0.01 | 0.04 0.00", "Si3 | -1.94 -0.85 0.71 | 0.00 0.06 0.01 | 0.04 0.00", "Si4 | 2.21 0.63 2.13 | -0.02 0.01 -0.02 | 0.00 0.00", "Si5 | -0.64 -2.21 2.13 | -0.01 0.02 -0.02 | 0.00 0.00", "Si6 | 2.20 -2.20 -0.67 | 0.00 0.00 -0.05 | 0.03 0.00", "Si7 | 0.83 -0.83 -2.04 | -0.04 0.04 0.03 | 0.24 0.00", "Si8 | 0.79 -0.79 3.44 | 0.00 0.00 -0.01 | 0.00 0.00", "Si9 | 3.53 -0.78 0.73 | -0.02 -0.01 -0.02 | 0.00 0.00", "Si10 | 0.78 -3.53 0.73 | 0.01 0.02 -0.02 | 0.00 0.00", "Si11 | 2.15 0.59 -3.36 | 0.01 -0.05 -0.01 | 0.03 0.00", "Si12 | -0.59 -2.15 -3.36 | 0.05 -0.01 -0.01 | 0.03 0.00", "Si13 | 3.51 -0.78 -4.73 | 0.01 0.00 -0.01 | 0.03 0.00", "Si14 | 0.78 -3.51 -4.73 | 0.00 -0.01 -0.01 | 0.03 0.00"]}, "curves_in_HSE06": {"columns": "x | Q in u½Å | the cell's energy in eV above its own minimum, of Zn_Si–Li_i(0) | of Zn_Si–Li_i(-1). Brackets mark a point that the curve leaves out, as one charge's electrons are changing their state there or before it, and a dash one that wasn't obtained.", "points": ["-5.19 | -6.77 | 2.576 | (3.754)", "-3.75 | -4.89 | 1.388 | (2.463)", "-2.42 | -3.16 | 0.592 | 1.402", "-1.17 | -1.52 | 0.141 | 0.615", "0.00 | 0.00 | 0.000 | 0.143", "0.25 | 0.33 | 0.006 | 0.082", "0.50 | 0.65 | 0.025 | 0.037", "0.75 | 0.98 | (0.049) | 0.009", "1.00 | 1.31 | (0.074) | 0.000", "1.96 | 2.56 | (0.233) | 0.160", "2.82 | 3.69 | – | 0.639", "3.61 | 4.71 | – | 1.444", "4.35 | 5.68 | – | 2.654"]}, "host_crystal": {"primitive_cell_Å": ["0.0000 2.7221 -2.7221", "-2.7221 -2.7221 0.0000", "0.0000 2.7221 2.7221"], "supercell_matrix": [[-3, -6, -3], [-3, 0, 3], [-3, 0, -3]], "nearest_image_Å": 16.3, "means_over_directions_in_HSE06": {"optical_permittivity": 11.22, "static_permittivity": 11.2}, "masses_of_one_band_and_valley_in_HSE06": {"electron": {"density_of_states": 0.32, "harmonic_mean": 0.26}, "hole": {"density_of_states": 0.57, "harmonic_mean": 0.22}}}, "notes_on_the_results": {"notes_with_values_in_HSE06_unless_they_name_another_method": ["In HSE06 the range of the hole's barrier includes an extension from a point at which two orbitals seem to mix, which tends to be too high.", "In HSE06 the curves leave out one or more points at or between the minima, from where the energy or slope breaks from their trend, so barriers beyond that are less sure.", "In HISS the carrier changes its orbital on the defect between the minima. The curves keep to one orbital, so barriers beyond that change are less sure.", "In r²SCAN a carrier spread over the cell on relaxing, so there are no values."]}, "run_times": ["HSE06 relaxation and search for lower electronic states in our DFT code, 3 runs (217 atoms): 27 to 57 s each on one H100.", "HSE06 in our DFT code: both charges' relaxations, the points of both curves, and the searches for lower electronic states (217 atoms): 326 s on one H100.", "HSE06 relaxation of the perfect supercell, and band edges in the primitive cell, in our DFT code (216 atoms): 23 s on one H200.", "HSE06 electron–phonon couplings with the band edges in our DFT code (217 atoms): 241 s on one H100.", "DD-r²SCAN in our DFT code: both charges' relaxations, the points of both curves, and the searches for lower electronic states (217 atoms): 464 s on one H100.", "DD-r²SCAN relaxation of the perfect supercell, and band edges in the primitive cell, in our DFT code (216 atoms): 19 s on one H200.", "HISS in our DFT code: both charges' relaxations, the points of both curves, and the searches for lower electronic states (217 atoms): 331 s on one H100.", "HISS relaxation of the perfect supercell, and band edges in the primitive cell, in our DFT code (216 atoms): 29 s on one H100.", "r²SCAN in our DFT code: both charges' relaxations, the points of both curves, and the searches for lower electronic states (217 atoms): 4,293 s on 32 vCPUs (AMD EPYC 9755).", "r²SCAN relaxation of the perfect supercell, and band edges in the primitive cell, in our DFT code (216 atoms): 34 s on 32 vCPUs (AMD EPYC)."]}